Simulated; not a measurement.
{"formula": "CaGdNi2Al4", "space_group": "Amm2", "property": "Mössbauer parameters", "of": {"nucleus": "155Gd"}, "method": {"name": "r²SCAN", "program": "dft", "known_error": "In our tests its isomer shifts missed 17 measured ones by 0.02 mm/s on average, of a range of 0.7."}, "notes": ["The parameters are for atoms at rest. Velocities are for the γ ray of 86.5 keV. The coupling is eQVzz, for the ground level's tabulated quadrupole moment Q of +1270 mb (Stone, IAEA, INDC(NDS)-0833, 2021).", "The isomer shift is against a source in SmPd₃, from the density at the nucleus by a straight line that is fitted to the measured shifts of 17 sites. Thirteen of those sites are in closely related silicides, and none is in an oxide. In our tests on three metals, Vzz was 0.4 to 1.6 times the measured one.", "Spin–orbit coupling is left out, which can move the gradients at and beside Gd. In our tests it moved some heavy elements' by next to nothing, and Bi's in Bi₂Se₃ by over half.", "The gradients are those of the magnetic state, whose order, uneven filling of the orbitals or slight distortion can give a site a gradient or an asymmetry that the structure's symmetry forbids.", "Where the asymmetry is near 1, the signs and Vzz's axis say little.", "The remaining notes are on the crystal's structure and ground state.", "r²SCAN can choose the wrong magnetic order in a metal."], "values": {"sites": {"Gd": {"isomer_shift_mm_per_s": 0.38, "quadrupole_coupling_mm_per_s": 6.95, "Vzz_1e21_V_per_m2": 15.8, "asymmetry": 0.93, "Vzz_axis": "along a"}}}, "structure": {"cell": {"a": 6.959, "b": 4.041, "c": 10.384}, "sites": [["Ca", "2a", 0, 0, 0], ["Gd", "2b", 0.5, 0, 0.1081], ["Ni", "2a", 0, 0, 0.271], ["Ni", "2b", 0.5, 0, 0.8359], ["Al", "4c", 0.1932, 0, 0.7224], ["Al", "4c", 0.3076, 0, 0.3866]], "relaxed_in": "r²SCAN", "starting_structure": "a calculated one from the Open Quantum Materials Database"}, "ground_state": {"method": "r²SCAN", "program": "dft", "energy_above_hull_meV_per_atom": 5, "magnetic_order": "ferromagnetic"}, "notes_on_the_results": {"notes": ["No hyperfine field is given, since in our tests at Eu and Gd its contact part was 3 to 8 times the whole measured field."]}, "run_times": {"this_property": ["r²SCAN single point with electric field gradients, 2 runs (8 atoms, spin-polarised): 59 s (1,344 k-points) and 3.5 min (2,560 k-points) on 16 vCPUs (Intel Xeon)."]}}